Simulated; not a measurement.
{"series": "ZrO2 with 1 Ba on cation sites and 1 anion vacancy, in a cell of 32 formula units, as a (001) film", "what_changes": "the strain", "about": "These values are gathered from the members' own records, and the series may have further members that aren't given here. A pair of members is compared in the methods that have both. The methods disagree on it if two put it in opposite orders, each by more than any stated margin, and it's otherwise too close to tell if one is within that margin. Signs are counted likewise. A percentage is null where the mean size is within the margin. Agreement between methods doesn't show that they're right.", "quantities": [{"quantity": "the monoclinic (P2₁/c) phase's energy over that of the polar phase in the film's named orientation, in meV per formula unit"}, {"quantity": "the tetragonal (P4₂/nmc) phase's energy over that of the polar phase in the film's named orientation, in meV per formula unit"}, {"quantity": "the best-oriented polar phase's energy over that of the polar phase in the film's named orientation, in meV per formula unit"}, {"quantity": "the polar phase's gap, in eV", "methods_and_checks": ["DFT, from structures that the learned potential PET-MAD proposed. Each semilocal functional has its own relaxations, and any other method is a single point on those of r²SCAN+rVV10. A film is a bulk cell, strained from its own composition's stress-free polar phase. The gap counts a defect's level. The nearest checks against measurements follow. The HSE06 gap, against a film of Hf0.5Zr0.5O2: 6% too high on 1 value (mark 10%). This met our marks."], "agreement": {"margin": 0.03, "all methods": {"on_each_pair's_order": {"agree": 16, "disagree": 0, "too_close_to_tell": 5}}}}, {"quantity": "the barrier to uniform reversal by the tetragonal structure, in meV per formula unit"}, {"quantity": "the barrier to uniform reversal across the cation planes, in meV per formula unit"}, {"quantity": "the barrier on the lowest free path found, in meV per formula unit"}, {"quantity": "the polarisation that reverses by the tetragonal structure, in μC/cm²", "methods_and_checks": ["DFT, from structures that the learned potential PET-MAD proposed. Each semilocal functional has its own relaxations, and any other method is a single point on those of r²SCAN+rVV10. A film is a bulk cell, strained from its own composition's stress-free polar phase. The nearest checks against measurements follow, for r²SCAN+rVV10. The polarisation by the tetragonal route, against spontaneous ones inferred from Y-doped HfO2 films: 12% off on 3 values (mark 20%). This met our marks. That polarisation, against √3 times the remanent one of (111) HfO2 films with Ce, Y or Zr: 2.1 times as large on 5 values (mark 20%); the changes are 46% off; 2 of 2 go the right way. This missed our marks. A remanent value counts only the part of a film that is polar and switches."], "agreement": {"margin": 0.3, "all methods": {"on_each_pair's_order": {"agree": 1, "disagree": 0}}}}, {"quantity": "the polarisation that reverses across the cation planes, in μC/cm²", "methods_and_checks": ["DFT, from structures that the learned potential PET-MAD proposed. Each semilocal functional has its own relaxations, and any other method is a single point on those of r²SCAN+rVV10. A film is a bulk cell, strained from its own composition's stress-free polar phase. The nearest checks against measurements follow, for r²SCAN+rVV10. The polarisation by the tetragonal route, against spontaneous ones inferred from Y-doped HfO2 films: 12% off on 3 values (mark 20%). This met our marks. That polarisation, against √3 times the remanent one of (111) HfO2 films with Ce, Y or Zr: 2.1 times as large on 5 values (mark 20%); the changes are 46% off; 2 of 2 go the right way. This missed our marks. A remanent value counts only the part of a film that is polar and switches."], "agreement": {"margin": 0.3, "all methods": {"on_each_pair's_order": {"agree": 21, "disagree": 0}}}}]}